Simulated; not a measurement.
{"formula": "Bi3InS6", "space_group": "P2_1/m", "property": "orbital make-up of the electronic states", "method": {"name": "r²SCAN+rVV10, with Löwdin's projections of the states", "program": "our DFT code", "known_error": "In our tests on 61 crystals, our DFT code and VASP agreed within 0.05 eV on a centre and 1 point on a share nine times in ten, but another choice of orbitals often changes a share by 10 to 60% of itself, and typically moves a centre by 0.1 eV, or by 0.3 for an early metal's d and 0.7 for a metal's p."}, "notes": ["Our DFT code projects the states on free atoms' orbitals, made orthogonal by Löwdin's method, and our own script averages over energy, so counts and shares are approximate.", "A shell's centre is the mean energy of the middle 80% of its filled states, over all its element's atoms, and its marks are the means around their 10% and 90% points. Its count includes its share of the bonds, so a formally empty shell has one too.", "Energies are from the valence-band top, and states are counted down to −17 eV. A shell may have gaps between its marks, so its centre is a mean and needn't be a level. Weight in a distant band can pull a mark far out, and the centre too.", "The shares of the highest filled and the lowest empty state are means over any states that are degenerate with them. Those within 0.3 eV can differ, since a flatter band nearby can outweigh that state.", "The rest of the states lies in shells that aren't named, such as most elements' outer s, or in no orbital, as between the atoms.", "These states are calculated without spin–orbit coupling, which would split Bi 6p and In 5p.", "The remaining notes are on the crystal's structure and ground state.", "Without spin–orbit coupling, the gap in r²SCAN+rVV10 of a compound of Pb, Bi or Po can be far wider than the real one, as it is in PbTe and Bi₂Te₃.", "With spin–orbit coupling a gap in r²SCAN+rVV10 is usually too narrow, so it needn't be nearer the real one than the gap without."], "caution": "The crystal's structure or ground state is in some doubt; see the notes after the results.", "values": {"filled_shells": {"Bi 6s": {"electrons_per_atom": 1.9, "centre_eV": -10.51, "lower_mark_eV": -14.1, "upper_mark_eV": -4.1}, "Bi 6p": {"electrons_per_atom": 2.2, "centre_eV": null, "lower_mark_eV": null, "upper_mark_eV": -2.0}, "In 5s": {"electrons_per_atom": 0.9, "centre_eV": -6.85, "lower_mark_eV": -13.7, "upper_mark_eV": -4.1}, "In 5p": {"electrons_per_atom": 1.6, "centre_eV": null, "lower_mark_eV": null, "upper_mark_eV": -2.4}, "S 3p": {"electrons_per_atom": 4.6, "centre_eV": -2.8, "lower_mark_eV": -5.7, "upper_mark_eV": -1.1}}, "shares_within_0.3_eV_of_the_valence_band_top_percent": {"S 3p": 78, "Bi 6s": 9, "Bi 6p": 8, "In 5p": 1, "the rest": 4}, "shares_within_0.3_eV_of_the_conduction_band_bottom_percent": {"Bi 6p": 47, "S 3p": 25, "In 5s": 13, "In 5p": 1, "Bi 6s": 1, "the rest": 13}, "shares_of_the_highest_filled_state_percent": {"S 3p": 83, "Bi 6s": 10, "Bi 6p": 4, "the rest": 3}, "shares_of_the_lowest_empty_state_percent": {"Bi 6p": 51, "S 3p": 20, "In 5s": 12, "In 5p": 2, "Bi 6s": 1, "the rest": 14}}, "structure": {"cell": {"a": 9.125, "b": 3.938, "c": 13.692, "beta": 87.48}, "sites": [["Bi", "2e", -0.0026, 0.25, 0.1544], ["Bi", "2e", 0.4789, 0.25, 0.7119], ["Bi", "2e", 0.818, 0.25, 0.4685], ["In", "2e", 0.6648, 0.25, 0.9588], ["S", "2e", 0.0901, 0.25, 0.4067], ["S", "2e", 0.157, 0.25, 0.9815], ["S", "2e", 0.1956, 0.25, 0.6901], ["S", "2e", 0.4996, 0.25, 0.1108], ["S", "2e", 0.4651, 0.25, 0.4093], ["S", "2e", 0.8196, 0.25, 0.7988]], "relaxed_in": "r²SCAN+rVV10", "starting_structure": "a calculated one from the Alexandria database"}, "ground_state": {"method": "r²SCAN+rVV10", "program": "our DFT code", "energy_above_hull_meV_per_atom": 29, "magnetic_order": "none"}, "notes_on_the_results": {"notes": ["Part of Bi 6p lies far down, among the s bands, which pull its lower mark down to −12.2 eV, and can pull its centre too, which comes out at −4.51 eV, so neither is given as a value.", "Part of In 5p lies far down, among the s bands, which pull its lower mark down to −14.0 eV, and can pull its centre too, which comes out at −7.23 eV, so neither is given as a value.", "The remaining notes are on the crystal's structure and ground state.", "The crystal's relaxation moved far from the starting structure."]}, "run_times": {"this_property": ["Our DFT code, r²SCAN+rVV10 single point with density of states (20 atoms, 63 k-points, 336-point k-mesh for the density of states): 54 s on 16 vCPUs (AMD EPYC)."]}}